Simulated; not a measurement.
{"material": "amorphous Ta₇₄Ge₂₆ oxide", "nominal_atomic_percent": {"Ge": 7.72, "O": 70.33, "Ta": 21.96}, "how_its_cells_were_made": "The learned potential PET-MAD-S 1.6 cooled 6 melts of about 100 atoms (starting temperature 4100 to 4500 K) at 91 to 98 K/ps, with its pressure corrected to DFT's, to 45% of their starting temperature, and then to 300 K in a few ps. VASP, in r²SCAN+rVV10 without spin, then relaxed each glass's atoms and volume at 0 K. Springs kept the hot anions from pairing. So fast a quench leaves more disorder than a real glass has, and the composition may really crystallise or unmix.", "cells": 6, "density": {"method": "The volume that VASP's r²SCAN+rVV10 gave after the learned potential's quench.", "known_error": "It was 4% from the measured density (root mean square) in 45 oxide glasses and dense films.", "g_per_cm3": 6.7}, "thermal_conductivity": {"method": "Calculated by the harmonic theory of Allen and Feldman, in r²SCAN+rVV10 without spin, by our plane-wave PAW DFT code. That relaxed each cell's atoms again at its volume, to 0.003 eV/Å, and found its force constants by perturbation theory, at 500 eV and Γ. They were interpolated to 4×4×4 wavevectors, with the long-ranged forces of the Born charges. A mode's diffusivity sums its couplings to the others by the heat flux, and we gave that sum's delta function a Gaussian's standard deviation of 1.1 to 1.2 meV, which is four spacings of the lower half of the modes. The modes have Bose–Einstein statistics, and the structure is frozen at every temperature. Anharmonicity, the long free paths of sound waves, any electrons' heat and a film's interfaces are left out.", "known_error": "It usually reads low, and it failed its check on films. For about 55 bulk oxide glasses at room temperature, it gave a median 0.8 of the measured value, and 0.65 to 1.1 for eight in ten. About a quarter of those were measured as diffusivities, which we multiplied by our own heat capacities. For 19 oxide and nitride films the median was 0.8 too, but that range was 0.5 to 1.6, and it predicted the changes between one laboratory's films no better than assuming none. In–Zn and In–Ga–Zn oxides read 0.45 to 0.75, and no oxide of Hf or Zr could be checked. Other temperatures are nearly unchecked, and the cold values can be much lower still, as Si₃N₄'s was at 100 K.", "numerical_tests": "In tests on three to fourteen oxide cells each, other k-points, a higher cutoff or HSE06 moved the value at 300 K by under 2%. Twice the atoms moved Al₂O₃'s by 2%, and SiO₂'s by −1 ± 8%. VASP's force constants, with our own sum, agreed within 3% in two cells.", "cautions": ["Some of these results are doubtful; see the notes after them."], "at_300_k_w_per_m_k": 0.638, "its_standard_error_over_the_cells": 0.01, "by_cell_at_300_k_w_per_m_k": {"1": 0.669, "2": 0.595, "3": 0.661, "4": 0.644, "5": 0.664, "6": 0.594}, "thermal_diffusivity_at_300_k_mm2_per_s": 0.297, "by_temperature_w_per_m_k": {"100 K": 0.343, "150 K": 0.455, "200 K": 0.534, "250 K": 0.593, "300 K": 0.638, "400 K": 0.698, "500 K": 0.734, "600 K": 0.757}, "notes_on_the_results": {"cautions": ["In cells 1 and 6, some interpolated modes away from Γ are imaginary, and are left out."]}}, "minimum_thermal_conductivity": {"method": "Cahill and Pohl's formula, for comparison, with the speeds of sound from Voigt's averages of VASP's r²SCAN+rVV10 elastic constants. For those a learned potential proposed how the ions follow a strain.", "known_error": "For about 75 oxides and nitrides, the value at 300 K was a median 1.0 times the measured one, and 0.7 to 1.6 for eight in ten. Such cells' Young's moduli average about a fifth under the measured ones, so the speeds are probably a tenth low.", "longitudinal_and_transverse_speeds_km_per_s": [4.09, 2.26], "at_300_k_w_per_m_k": 0.77, "at_high_temperature_w_per_m_k": 0.83}, "thermodynamics": {"method": "Our harmonic sums over the same r²SCAN+rVV10 modes of our DFT code, at constant volume.", "known_error": "They weren't checked against measurements. They leave out anharmonicity, expansion, the glass transition and the configurational entropy.", "heat_capacity_j_per_g_k": {"100 K": 0.138, "150 K": 0.202, "200 K": 0.253, "250 K": 0.291, "300 K": 0.321, "400 K": 0.36, "500 K": 0.384, "600 K": 0.399}, "vibrational_entropy_at_300_k_j_per_k_and_mole_of_atoms": 19.8, "zero_point_energy_mev_per_atom": 73.9}, "vibrations": {"method": "Our sums over the same harmonic r²SCAN+rVV10 modes and Allen–Feldman diffusivities of our DFT code, with the cells pooled. A participation ratio is 1 where all atoms share a mode's energy equally.", "known_error": "They weren't checked against measurements. In four cells of various glasses, VASP's wavenumbers agreed within about 5 cm⁻¹ (root mean square). So small a cell describes the lowest band poorly, and overstates a localised mode's participation ratio.", "columns": ["per cent of the modes", "their mean diffusivity in mm²/s", "per cent of the conductivity at 300 K", "their mean participation ratio at Γ", "per cent of the infrared intensity at Γ, by the Born charges of every cell"], "by_wavenumber_per_cm": {"0 to 100": [10.4, 0.517, 24.8, 0.26, 0.6], "100 to 200": [17.4, 0.331, 25.6, 0.37, 4.0], "200 to 300": [16.6, 0.287, 19.6, 0.4, 11.0], "300 to 400": [13.2, 0.25, 12.2, 0.34, 11.6], "400 to 500": [11.4, 0.158, 5.8, 0.24, 10.6], "500 to 600": [7.7, 0.151, 3.1, 0.15, 13.9], "600 to 700": [6.9, 0.217, 3.2, 0.16, 20.8], "700 to 800": [6.3, 0.229, 2.5, 0.19, 18.2], "800 to 900": [4.3, 0.317, 1.8, 0.19, 6.2], "900 to 1000": [4.8, 0.248, 1.3, 0.17, 2.6], "1000 to 1100": [1.0, 0.039, 0.0, 0.06, 0.4]}}, "dielectric_response": {"method": "Perturbation theory in r²SCAN+rVV10 by our DFT code, on a shifted 2×2×2 mesh, with the ions' part from the harmonic modes at Γ. One soft mode can dominate that part in a cell, so these are medians over every cell.", "known_error": "These weren't themselves checked against measurements. In 356 oxide cells both constants were a median 2% above those of a method in VASP, whose static constant erred by about 25% against measured oxides. That one was 1.6 to 1.8 times too high for five of nine films with much La or Zr, and only 0.4 to 0.6 of the four highest measured constants, those of Nb₂O₅, SrTa₂O₆, LaLuO₃ and a bismuth borate.", "electronic_dielectric_constant": 3.97, "static_dielectric_constant": 15.2, "mean_born_charges_e": {"Ge": 3.97, "O": -2.33, "Ta": 6.04}}, "run_times": ["r²SCAN+rVV10 relaxation, perturbation theory with a field and Allen–Feldman sums in our DFT code, 6 runs (98 to 101 atoms): 461 to 707 s each on 16 vCPUs (AMD EPYC)."]}